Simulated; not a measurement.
{"formula": "CrVWO6", "space_group": "P-31c", "property": "magnetic ordering temperature, exchange couplings and magnons", "method": {"name": "r²SCAN+U (U = 1 eV on Cr, 1 eV on V and 3 eV on W) fit to collinear orders' energies, with a classical Monte Carlo", "program": "The DFT code and UppASD 6.0.2", "known_error": "On oxides and fluorides with a U it was mostly too low, and came within a quarter of the measured ordering temperature for 7 of 9 in our first test but only 1 of 11 in a second, where it gave 0.1 to 2 times the measured one, and it was far too high for a ferromagnetic iodide."}, "notes": ["The couplings are from the energies of collinear orders, with the relaxed crystal held. 12 runs were made, in cells of up to 36 atoms. The k-meshes have 54 to 144 points.", "The magnons are from linear spin-wave theory without anisotropy.", "The Curie–Weiss temperature is much rougher than an ordering temperature, and can have the wrong sign where couplings compete.", "A coupling's neighbours are the number of such pairs that an atom of its first site has, on average.", "With a U the couplings and magnons may still be too strong. Classical spins order too low, which can hide that in the temperature.", "The values leave out spin–orbit coupling.", "The remaining notes are on the crystal's structure and ground state.", "In our tests on oxides, the gap in r²SCAN with a U missed measured ones by 0.5 eV on average, and was about as often too wide as too narrow.", "r²SCAN+U can choose the wrong magnetic order, or give one to a crystal that really has none."], "values": {"curie_temperature_K": 53, "mean_field_temperature_K": 74, "curie_weiss_temperature_K": 64, "model_keeps_the_order": true, "magnon_bandwidth_meV": 34, "spin_wave_stiffness_meV_Å2": 33, "exchange_stiffness_pJ_per_m": 0.7, "mean_spins_with_what_they_induce_μB": {"Cr": 3.0, "V": 2.0}, "chief_couplings": [{"pair": "Cr–V", "distance_Å": 3.62, "neighbours": 6, "J_meV": 3.38}, {"pair": "V–V", "distance_Å": 4.42, "neighbours": 2, "J_meV": -0.79}, {"pair": "V–V", "distance_Å": 4.96, "neighbours": 6, "J_meV": 0.33}, {"pair": "V–V", "distance_Å": 6.64, "neighbours": 6, "J_meV": 0.18}, {"pair": "Cr–Cr", "distance_Å": 4.96, "neighbours": 6, "J_meV": -0.5}, {"pair": "Cr–Cr", "distance_Å": 5.27, "neighbours": 6, "J_meV": -0.14}]}, "structure": {"cell": {"a": 4.963, "c": 8.836}, "sites": [["Cr", "2c", "1/3", "2/3", 0.25], ["V", "2b", 0, 0, 0], ["W", "2d", "2/3", "1/3", 0.25], ["O", "12i", 0.0104, 0.3435, 0.6306]], "relaxed_in": "r²SCAN+U (U = 1 eV on Cr, 1 eV on V and 3 eV on W)", "starting_structure": "a calculated one from the Alexandria database"}, "ground_state": {"method": "r²SCAN+U", "program": "dft", "energy_above_hull_meV_per_atom": 66, "magnetic_order": "ferromagnetic"}, "notes_on_the_results": {"notes": ["They are fitted to E = −Σ J e·e over pairs of unit vectors, so a positive J favours parallel spins. There are 7 couplings, out to 6.6 Å, which take in those of longer bonds. Of the couplings, 1 is too small to tell from none, and taken as none. The fit has no separate term for one bond within that reach, at 6.64 Å, so its coupling is either missing or taken in by others. The fit misses the energies by 0.08 meV per spin, where those energies span 20 meV per spin.", "All of one atom's couplings add up to: Cr +16.4, V +21.7 meV.", "In the model this order is stable against every small turn, so no spiral, canting or other order lies lower.", "With the same couplings, quantum spins that all had one S would have mean-field and Curie–Weiss temperatures (S + 1)/S times as large as these classical ones. But the model's moments differ in size, and if the real spins do too, no such factor holds."]}, "run_times": {"this_property": ["r²SCAN+U single point, 9 runs (spin-polarised): from 11 s (18 atoms, 144 k-points) to 42 s (36 atoms, 54 k-points) on 16 vCPUs (AMD EPYC), summing to 4.3 min.", "r²SCAN+U single point, 3 runs (18 atoms, 144 k-points, spin-polarised): 23 to 31 s each on 4 vCPUs (AMD EPYC), summing to 78 s.", "UppASD, classical Heisenberg Monte Carlo temperature scan with the model's ground state and spin waves (4 spins and 38 couplings per cell, supercells of some thousands of spins): 42 s on 16 vCPUs (AMD EPYC).", "Together these used 86 vCPU-minutes."]}}